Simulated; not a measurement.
{"formula": "LaBi3Se6", "space_group": "P2_1/m", "property": "self-trapping of a carrier as a small polaron", "of": {"carrier": "hole"}, "method": {"name": "r²SCAN+rVV10 supercell at one k-point, searched from several distortions in PBEsol, with the carrier's self-interaction avoided by taking its energy from an orbital of the distorted, neutral cell and its forces from a run with a twentieth of it", "program": "VASP 6.6.1, with our DFT code for the permittivities", "known_error": "In 34 cases in oxides and halides, of which only three were free holes, it agreed with measurement on whether a carrier traps itself."}, "notes": ["Only a few of the crystal's bonds and sites were distorted, so a trap elsewhere isn't ruled out.", "The values leave out spin–orbit coupling.", "The remaining notes are on the crystal's structure and ground state.", "Without spin–orbit coupling, the gap in r²SCAN+rVV10 of a compound of Pb, Bi or Po can be far wider than the real one, as it is in PbTe and Bi₂Te₃.", "With spin–orbit coupling a gap in r²SCAN+rVV10 is usually too narrow, so it needn't be nearer the real one than the gap without."], "caution": "The crystal's structure or ground state is in some doubt; see the notes after the results.", "values": {"trapping_energy_eV": 0.0}, "structure": {"cell": {"a": 12.213, "b": 4.164, "c": 12.117, "beta": 108.36}, "sites": [["La", "2e", 0.1918, 0.25, 0.0419], ["Bi", "2e", 0.3385, 0.25, 0.4434], ["Bi", "2e", 0.5978, 0.25, 0.1505], ["Bi", "2e", 0.9711, 0.25, 0.6905], ["Se", "2e", 0.1193, 0.25, 0.4758], ["Se", "2e", 0.2439, 0.25, 0.8015], ["Se", "2e", 0.5723, 0.25, 0.3958], ["Se", "2e", 0.6065, 0.25, 0.9229], ["Se", "2e", 0.7701, 0.25, 0.7508], ["Se", "2e", 0.9669, 0.25, 0.1111]], "relaxed_in": "r²SCAN+rVV10", "starting_structure": "a calculated one from the Alexandria database"}, "ground_state": {"method": "r²SCAN+rVV10", "program": "our DFT code", "energy_above_hull_meV_per_atom": 3, "magnetic_order": "none"}, "notes_on_the_results": {"notes": ["The supercell has 60 atoms, and its images lie 12.1 Å apart. In that cell, at one mean-value k-point, away from Γ, VASP relaxed six starting distortions with PBEsol, in which none bound the hole, and then the likeliest of them with r²SCAN+rVV10. In r²SCAN+rVV10, at that k-point, the undistorted cell's highest filled orbital is 81% on Se and 16% on Bi, counting only what lies within spheres about the atoms.", "No self-trapped hole was found. From the likeliest starting structure it spread too far to count as localised in both functionals, even when the forces that it exerts on the atoms were artificially increased. So the trapping energy is given as 0. A large polaron, wider than the cell, isn't ruled out.", "A starting distortion around a single atom was calculated for Se and Bi, and for no other element. A lower state may have been missed, since the starting structures covered three of the six sites of Se.", "The remaining notes are on the crystal's structure and ground state.", "The ground state's band edges weren't searched for again with spin–orbit coupling, so its gap with that may be too wide."]}, "run_times": {"this_property": ["Our DFT code, r²SCAN single point (20 atoms, 18 k-points): 16 s on 4 vCPUs (AMD EPYC).", "Our DFT code, r²SCAN single point (20 atoms, 81 k-points): 19 s on 16 vCPUs (Intel Xeon).", "Our DFT code, r²SCAN single point with band energies, 2 runs (20 atoms, 18 k-points): 16 s (bands at 34 k-points) and 33 s (bands at 67 k-points) on 16 vCPUs (AMD EPYC).", "Our DFT code, r²SCAN single point with band energies (20 atoms, 18 k-points, bands at 11 k-points): 26 s on 4 vCPUs (AMD EPYC).", "Our DFT code, r²SCAN DFPT Γ-point phonons, permittivity and Born charges with their ground state (20 atoms, 48 k-points, further k-points of its own for the field's response): 6.4 min on 16 vCPUs (AMD EPYC).", "pydefect, finite-size charge corrections, 2 runs: 2 to 3 s each on 4 vCPUs (AMD EPYC)."]}}